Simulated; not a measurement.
{"material": "amorphous Sn₀.₆Hf₀.₄O₂ on 4H-SiC", "family": "amorphous insulators on GaN and silicon carbide", "design": {"channel": "4H-SiC", "host": "Sn", "guest": "Hf", "share": 0.4, "nitrogen": 0}, "what": "one periodic stack of amorphous Sn₀.₆Hf₀.₄O₂ and 4H-SiC(0001), with two interfaces", "formula": "Hf13Sn20C120H24O78Si120", "method": "Quenched from the melt with the learned potential PET-MAD, and partly relaxed in r²SCAN with the channel's inner planes held. The barriers use this stack's line-up, HSE06 edges for the channel, and dielectric-dependent PBE0 edges for the vibrating glass. The channel is two mirrored halves, whose backs are capped with hydrogen and face each other across a gap.", "check_against_measurements": {"summary": "Barriers for holes were compared with 18 photoemission values from three groups, mostly of simple oxides on GaN. A change of insulator within one group's values was 0.63 eV off, against 1.03 eV for predicting no change, but among the metal oxides alone it was hardly better than predicting no change. Barriers for electrons failed the same check (1.6 eV off, no better than no change), and oxynitrides, the interface's own dipole and the other properties are unchecked.", "properties": {"barrier for holes": {"bar": "missed, with an error in a change of 0.63 eV, where 0.5 was allowed and predicting no change gives 1.03", "least_change_taken_as_resolved": "0.65 eV"}}, "failed": {"barrier for electrons": "an error in a change of 1.63 eV, against a bar of 0.50 and 1.60 for predicting no change"}}, "known_limit": "Against 12 measured cases on GaN and SiC, ten of this method's conduction edges were within about 0.8 eV, as often high as low. MgO's was about 3 eV too low, and that of an oxide of Al and Ti 1.5 eV too high. So a change in the barrier for electrons between insulators was no better than predicting none.", "caveats": ["By our own rule, a cell is partly crystallised if its cations' strongest Bragg peak is over half a perfect crystal's. Glassy ones have 0.15 to 0.4 of it, and some lie between.", "The hybrid's gaps of these glasses can miss those of real films by about 2 eV either way. Silica's is 9.9 eV against a measured 8.9 (Afanas'ev and Stesmans, 2000), and MgO's barriers on GaN are 2.3 eV for holes and 0.1 for electrons, against a measured 1.2 and 2.8 (Supardan and colleagues, 2019)."], "quench_ps": 13.8, "partly_crystallised": false, "strongest_bragg_peak_of_the_cations": 0.43, "barriers_ev": {"electrons": -1.208, "holes": 2.225}, "r2scan_gap_at_one_k_point_ev": 1.66, "largest_force_left_ev_angstrom": 0.134, "structure_from_learned_potential": {"lattice_angstrom": [[9.228, 5.328, 0.0], [-9.228, 5.328, 0.0], [0.0, 0.0, 43.805]], "sites_fractional": [["Si", 0.9962, 0.4977, 0.6257], ["Si", 0.1599, 0.8276, 0.628], ["Si", 0.9969, 0.9988, 0.6251], ["Si", 0.1666, 0.3361, 0.6239], ["Si", 0.3318, 0.6663, 0.6255], ["Si", 0.3281, 0.164, 0.626], ["Si", 0.4948, 0.4987, 0.6273], ["Si", 0.6629, 0.8305, 0.6246], ["Si", 0.4968, 0.9957, 0.6247], ["Si", 0.6635, 0.3308, 0.6267], ["Si", 0.8295, 0.6676, 0.6268], ["Si", 0.8314, 0.167, 0.6252], ["C", 0.1635, 0.665, 0.612], ["C", 0.3279, 0.9958, 0.6122], ["C", 0.1629, 0.1661, 0.611], ["C", 0.3324, 0.5008, 0.6106], ["C", 0.4979, 0.8308, 0.6103], ["C", 0.4968, 0.3321, 0.6124], ["C", 0.663, 0.664, 0.6116], ["C", 0.8306, 0.999, 0.6113], ["C", 0.6643, 0.1654, 0.6112], ["C", 0.8303, 0.5002, 0.6122], ["C", 0.9975, 0.8323, 0.6116], ["C", 0.9976, 0.3329, 0.6107], ["Si", 0.166, 0.6667, 0.5686], ["Si", 0.3318, 0.9988, 0.5688], ["Si", 0.166, 0.1663, 0.5681], ["Si", 0.3336, 0.5004, 0.568], ["Si", 0.4996, 0.8326, 0.5678], ["Si", 0.4995, 0.3333, 0.5689], ["Si", 0.6659, 0.6658, 0.5685], ["Si", 0.8329, 0.9998, 0.5681], ["Si", 0.6663, 0.1667, 0.5683], ["Si", 0.8327, 0.5003, 0.5688], ["Si", 0.9998, 0.833, 0.5686], ["Si", 0.9995, 0.3335, 0.5679], ["C", 0.1667, 0.5, 0.5539], ["C", 0.3333, 0.8333, 0.5539], ["C", 0.1667, 1.0, 0.5539], ["C", 0.3333, 0.3333, 0.5539], ["C", 0.5, 0.6667, 0.5539], ["C", 0.5, 0.1667, 0.5539], ["C", 0.6667, 0.5, 0.5539], ["C", 0.8333, 0.8333, 0.5539], ["C", 0.6667, 1.0, 0.5539], ["C", 0.8333, 0.3333, 0.5539], ["C", 0.0, 0.6667, 0.5539], ["C", 0.0, 0.1667, 0.5539], ["Si", 0.1667, 0.5, 0.5106], ["Si", 0.3333, 0.8333, 0.5106], ["Si", 0.1667, 1.0, 0.5106], ["Si", 0.3333, 0.3333, 0.5106], ["Si", 0.5, 0.6667, 0.5106], ["Si", 0.5, 0.1667, 0.5106], ["Si", 0.6667, 0.5, 0.5106], ["Si", 0.8333, 0.8333, 0.5106], ["Si", 0.6667, 1.0, 0.5106], ["Si", 0.8333, 0.3333, 0.5106], ["Si", 0.0, 0.6667, 0.5106], ["Si", 0.0, 0.1667, 0.5106], ["C", 0.1667, 0.6667, 0.4962], ["C", 0.3333, 0.0, 0.4962], ["C", 0.1667, 0.1667, 0.4962], ["C", 0.3333, 0.5, 0.4962], ["C", 0.5, 0.8333, 0.4962], ["C", 0.5, 0.3333, 0.4962], ["C", 0.6667, 0.6667, 0.4962], ["C", 0.8333, 0.0, 0.4962], ["C", 0.6667, 0.1667, 0.4962], ["C", 0.8333, 0.5, 0.4962], ["C", 0.0, 0.8333, 0.4962], ["C", 0.0, 0.3333, 0.4962], ["Si", 0.1667, 0.6667, 0.4531], ["Si", 0.3333, 0.0, 0.4531], ["Si", 0.1667, 0.1667, 0.4531], ["Si", 0.3333, 0.5, 0.4531], ["Si", 0.5, 0.8333, 0.4531], ["Si", 0.5, 0.3333, 0.4531], ["Si", 0.6667, 0.6667, 0.4531], ["Si", 0.8333, 0.0, 0.4531], ["Si", 0.6667, 0.1667, 0.4531], ["Si", 0.8333, 0.5, 0.4531], ["Si", 0.0, 0.8333, 0.4531], ["Si", 0.0, 0.3333, 0.4531], ["C", 1.0, 0.5, 0.4389], ["C", 0.1667, 0.8333, 0.4389], ["C", 0.0, 0.0, 0.4389], ["C", 0.1667, 0.3333, 0.4389], ["C", 0.3333, 0.6667, 0.4389], ["C", 0.3333, 0.1667, 0.4389], ["C", 0.5, 0.5, 0.4389], ["C", 0.6667, 0.8333, 0.4389], ["C", 0.5, 1.0, 0.4389], ["C", 0.6667, 0.3333, 0.4389], ["C", 0.8333, 0.6667, 0.4389], ["C", 0.8333, 0.1667, 0.4389], ["Si", 1.0, 0.5, 0.3957], ["Si", 0.1667, 0.8333, 0.3957], ["Si", 0.0, 0.0, 0.3957], ["Si", 0.1667, 0.3333, 0.3957], ["Si", 0.3333, 0.6667, 0.3957], ["Si", 0.3333, 0.1667, 0.3957], ["Si", 0.5, 0.5, 0.3957], ["Si", 0.6667, 0.8333, 0.3957], ["Si", 0.5, 1.0, 0.3957], ["Si", 0.6667, 0.3333, 0.3957], ["Si", 0.8333, 0.6667, 0.3957], ["Si", 0.8333, 0.1667, 0.3957], ["C", 0.1667, 0.6667, 0.3813], ["C", 0.3333, 0.0, 0.3813], ["C", 0.1667, 0.1667, 0.3813], ["C", 0.3333, 0.5, 0.3813], ["C", 0.5, 0.8333, 0.3813], ["C", 0.5, 0.3333, 0.3813], ["C", 0.6667, 0.6667, 0.3813], ["C", 0.8333, 0.0, 0.3813], ["C", 0.6667, 0.1667, 0.3813], ["C", 0.8333, 0.5, 0.3813], ["C", 0.0, 0.8333, 0.3813], ["C", 0.0, 0.3333, 0.3813], ["H", 0.1667, 0.6667, 0.3569], ["H", 0.3333, 0.0, 0.3569], ["H", 0.1667, 0.1667, 0.3569], ["H", 0.3333, 0.5, 0.3569], ["H", 0.5, 0.8333, 0.3569], ["H", 0.5, 0.3333, 0.3569], ["H", 0.6667, 0.6667, 0.3569], ["H", 0.8333, 0.0, 0.3569], ["H", 0.6667, 0.1667, 0.3569], ["H", 0.8333, 0.5, 0.3569], ["H", 0.0, 0.8333, 0.3569], ["H", 0.0, 0.3333, 0.3569], ["Si", 0.0024, 0.5028, 0.0003], ["Si", 0.1641, 0.839, 0.9982], ["Si", 0.0005, 0.0041, 0.0004], ["Si", 0.1678, 0.3367, 0.9994], ["Si", 0.3321, 0.6679, 0.9987], ["Si", 0.3385, 0.1715, 0.0009], ["Si", 0.4989, 0.5014, 0.0002], ["Si", 0.6674, 0.838, 0.001], ["Si", 0.4991, 0.0021, 0.0007], ["Si", 0.6704, 0.336, 0.9986], ["Si", 0.8314, 0.6662, 0.9997], ["Si", 0.8302, 0.168, 0.0], ["C", 0.1671, 0.6713, 0.0134], ["C", 0.3317, 0.0009, 0.0144], ["C", 0.1681, 0.1698, 0.0141], ["C", 0.3331, 0.5021, 0.0143], ["C", 0.4985, 0.8338, 0.0141], ["C", 0.5056, 0.3386, 0.0146], ["C", 0.6662, 0.6688, 0.014], ["C", 0.8342, 0.0043, 0.0146], ["C", 0.6668, 0.1696, 0.0147], ["C", 0.8351, 0.5022, 0.0139], ["C", 0.9967, 0.8347, 0.0139], ["C", 0.9994, 0.3342, 0.0138], ["Si", 0.167, 0.6679, 0.0569], ["Si", 0.3326, 0.9997, 0.0573], ["Si", 0.1669, 0.1674, 0.0573], ["Si", 0.3333, 0.5003, 0.0572], ["Si", 0.4993, 0.8329, 0.0573], ["Si", 0.5014, 0.3344, 0.0574], ["Si", 0.6666, 0.6668, 0.0574], ["Si", 0.8336, 0.0009, 0.0576], ["Si", 0.6668, 0.1676, 0.0575], ["Si", 0.8335, 0.5002, 0.0572], ["Si", 0.9994, 0.8334, 0.0572], ["Si", 0.9998, 0.3334, 0.0572], ["C", 0.1667, 0.5, 0.0717], ["C", 0.3333, 0.8333, 0.0717], ["C", 0.1667, 1.0, 0.0717], ["C", 0.3333, 0.3333, 0.0717], ["C", 0.5, 0.6667, 0.0717], ["C", 0.5, 0.1667, 0.0717], ["C", 0.6667, 0.5, 0.0717], ["C", 0.8333, 0.8333, 0.0717], ["C", 0.6667, 1.0, 0.0717], ["C", 0.8333, 0.3333, 0.0717], ["C", 0.0, 0.6667, 0.0717], ["C", 0.0, 0.1667, 0.0717], ["Si", 0.1667, 0.5, 0.115], ["Si", 0.3333, 0.8333, 0.115], ["Si", 0.1667, 1.0, 0.115], ["Si", 0.3333, 0.3333, 0.115], ["Si", 0.5, 0.6667, 0.115], ["Si", 0.5, 0.1667, 0.115], ["Si", 0.6667, 0.5, 0.115], ["Si", 0.8333, 0.8333, 0.115], ["Si", 0.6667, 1.0, 0.115], ["Si", 0.8333, 0.3333, 0.115], ["Si", 0.0, 0.6667, 0.115], ["Si", 0.0, 0.1667, 0.115], ["C", 0.1667, 0.6667, 0.1294], ["C", 0.3333, 0.0, 0.1294], ["C", 0.1667, 0.1667, 0.1294], ["C", 0.3333, 0.5, 0.1294], ["C", 0.5, 0.8333, 0.1294], ["C", 0.5, 0.3333, 0.1294], ["C", 0.6667, 0.6667, 0.1294], ["C", 0.8333, 0.0, 0.1294], ["C", 0.6667, 0.1667, 0.1294], ["C", 0.8333, 0.5, 0.1294], ["C", 0.0, 0.8333, 0.1294], ["C", 0.0, 0.3333, 0.1294], ["Si", 0.1667, 0.6667, 0.1724], ["Si", 0.3333, 0.0, 0.1724], ["Si", 0.1667, 0.1667, 0.1724], ["Si", 0.3333, 0.5, 0.1724], ["Si", 0.5, 0.8333, 0.1724], ["Si", 0.5, 0.3333, 0.1724], ["Si", 0.6667, 0.6667, 0.1724], ["Si", 0.8333, 0.0, 0.1724], ["Si", 0.6667, 0.1667, 0.1724], ["Si", 0.8333, 0.5, 0.1724], ["Si", 0.0, 0.8333, 0.1724], ["Si", 0.0, 0.3333, 0.1724], ["C", 1.0, 0.5, 0.1867], ["C", 0.1667, 0.8333, 0.1867], ["C", 0.0, 0.0, 0.1867], ["C", 0.1667, 0.3333, 0.1867], ["C", 0.3333, 0.6667, 0.1867], ["C", 0.3333, 0.1667, 0.1867], ["C", 0.5, 0.5, 0.1867], ["C", 0.6667, 0.8333, 0.1867], ["C", 0.5, 1.0, 0.1867], ["C", 0.6667, 0.3333, 0.1867], ["C", 0.8333, 0.6667, 0.1867], ["C", 0.8333, 0.1667, 0.1867], ["Si", 1.0, 0.5, 0.2299], ["Si", 0.1667, 0.8333, 0.2299], ["Si", 0.0, 0.0, 0.2299], ["Si", 0.1667, 0.3333, 0.2299], ["Si", 0.3333, 0.6667, 0.2299], ["Si", 0.3333, 0.1667, 0.2299], ["Si", 0.5, 0.5, 0.2299], ["Si", 0.6667, 0.8333, 0.2299], ["Si", 0.5, 1.0, 0.2299], ["Si", 0.6667, 0.3333, 0.2299], ["Si", 0.8333, 0.6667, 0.2299], ["Si", 0.8333, 0.1667, 0.2299], ["C", 0.1667, 0.6667, 0.2443], ["C", 0.3333, 0.0, 0.2443], ["C", 0.1667, 0.1667, 0.2443], ["C", 0.3333, 0.5, 0.2443], ["C", 0.5, 0.8333, 0.2443], ["C", 0.5, 0.3333, 0.2443], ["C", 0.6667, 0.6667, 0.2443], ["C", 0.8333, 0.0, 0.2443], ["C", 0.6667, 0.1667, 0.2443], ["C", 0.8333, 0.5, 0.2443], ["C", 0.0, 0.8333, 0.2443], ["C", 0.0, 0.3333, 0.2443], ["H", 0.1667, 0.6667, 0.2687], ["H", 0.3333, 0.0, 0.2687], ["H", 0.1667, 0.1667, 0.2687], ["H", 0.3333, 0.5, 0.2687], ["H", 0.5, 0.8333, 0.2687], ["H", 0.5, 0.3333, 0.2687], ["H", 0.6667, 0.6667, 0.2687], ["H", 0.8333, 0.0, 0.2687], ["H", 0.6667, 0.1667, 0.2687], ["H", 0.8333, 0.5, 0.2687], ["H", 0.0, 0.8333, 0.2687], ["H", 0.0, 0.3333, 0.2687], ["O", 0.6628, 0.3296, 0.6635], ["O", 0.8158, 0.1581, 0.9618], ["Hf", 0.9367, 0.8624, 0.7664], ["O", 0.5406, 0.914, 0.754], ["Sn", 0.0769, 0.6424, 0.6981], ["O", 0.3088, 0.4409, 0.9054], ["Sn", 0.5256, 0.7161, 0.7631], ["O", 0.1705, 0.3438, 0.962], ["O", 0.144, 0.4922, 0.7097], ["Hf", 0.6239, 0.1401, 0.9311], ["Hf", 0.0776, 0.9186, 0.9254], ["Sn", 0.5599, 0.9065, 0.6942], ["O", 0.7876, 0.3282, 0.8412], ["O", 0.5867, 0.3446, 0.7323], ["O", 0.0765, 0.3508, 0.8509], ["O", 0.8725, 0.6552, 0.7836], ["O", 0.2027, 0.1473, 0.9185], ["Hf", 0.4786, 0.398, 0.8106], ["O", 0.3572, 0.6731, 0.7893], ["O", 0.5025, 0.2114, 0.9118], ["O", 0.3836, 0.4931, 0.8352], ["O", 0.6484, 0.7766, 0.8545], ["O", 0.0004, 0.9014, 0.7187], ["O", 0.9714, 0.7063, 0.9078], ["Sn", 0.8715, 0.2505, 0.8736], ["O", 0.2373, 0.9282, 0.8429], ["O", 0.6703, 0.3842, 0.7941], ["O", 0.3102, 0.1034, 0.7246], ["O", 0.9909, 0.9947, 0.6632], ["O", 0.6449, 0.517, 0.8428], ["O", 0.4503, 0.2054, 0.8315], ["O", 0.1404, 0.8119, 0.6655], ["O", 0.4302, 0.0555, 0.7869], ["O", 0.4955, 0.9841, 0.6612], ["Hf", 0.4033, 0.3164, 0.9287], ["O", 0.362, 0.4509, 0.7323], ["O", 0.9786, 0.9374, 0.8115], ["Hf", 0.8404, 0.5371, 0.8248], ["O", 0.0602, 0.5916, 0.8315], ["O", 0.8373, 0.1749, 0.6626], ["O", 0.359, 0.1903, 0.9649], ["O", 0.1043, 0.2044, 0.7124], ["O", 0.084, 0.5562, 0.9047], ["O", 0.2367, 0.7879, 0.7233], ["Sn", 0.1972, 0.2958, 0.7538], ["O", 0.337, 0.6722, 0.6628], ["Sn", 0.1967, 0.5036, 0.933], ["Sn", 0.0013, 0.2984, 0.6906], ["O", 0.9923, 0.4854, 0.6634], ["O", 0.3265, 0.6621, 0.9614], ["Sn", 0.2325, 0.5547, 0.8238], ["O", 0.1543, 0.9258, 0.7711], ["O", 0.3864, 0.3009, 0.8773], ["O", 0.4889, 0.7134, 0.715], ["O", 0.6209, 0.5146, 0.91], ["O", 0.8176, 0.6491, 0.9615], ["O", 0.5009, 0.5054, 0.9621], ["Hf", 0.5135, 0.5475, 0.874], ["O", 0.8277, 0.6775, 0.6641], ["O", 0.785, 0.1684, 0.7909], ["Sn", 0.8168, 0.819, 0.6923], ["O", 0.3185, 0.7127, 0.8603], ["O", 0.5081, 0.0117, 0.9642], ["Sn", 0.7634, 0.0538, 0.753], ["O", 0.1286, 0.3803, 0.7895], ["Sn", 0.3463, 0.5272, 0.6919], ["Hf", 0.8812, 0.5185, 0.9303], ["Sn", 0.1643, 0.0598, 0.694], ["Hf", 0.401, 0.08, 0.874], ["Sn", 0.663, 0.6872, 0.9368], ["O", 0.9268, 0.7168, 0.8516], ["O", 0.3137, 0.1598, 0.6626], ["Sn", 0.1671, 0.2305, 0.8779], ["O", 0.1728, 0.3511, 0.6615], ["O", 0.8582, 0.0809, 0.8459], ["Hf", 0.361, 0.972, 0.7447], ["O", 0.5644, 0.554, 0.7775], ["O", 0.6798, 0.8477, 0.9636], ["O", 0.0083, 0.5025, 0.9623], ["O", 0.3162, 0.2506, 0.7822], ["O", 0.7981, 0.3332, 0.9065], ["O", 0.4839, 0.5035, 0.6642], ["O", 0.8425, 0.8589, 0.9164], ["Sn", 0.9968, 0.1914, 0.812], ["O", 0.4747, 0.9716, 0.9025], ["O", 0.1473, 0.8516, 0.9617], ["Sn", 0.5349, 0.8623, 0.8753], ["Sn", 0.7206, 0.5245, 0.752], ["O", 0.5536, 0.0393, 0.8491], ["Hf", 0.2381, 0.0493, 0.8082], ["Sn", 0.6151, 0.1746, 0.8118], ["O", 0.7635, 0.9657, 0.7115], ["Sn", 0.8784, 0.0534, 0.9324], ["O", 0.9923, 0.1122, 0.7674], ["O", 0.875, 0.5228, 0.7182], ["O", 0.7525, 0.7078, 0.7324], ["O", 0.2251, 0.9177, 0.8976], ["O", 0.7334, 0.0576, 0.9022], ["O", 0.5568, 0.0782, 0.7153], ["Hf", 0.8744, 0.8796, 0.8515], ["O", 0.0295, 0.0034, 0.8792], ["O", 0.5274, 0.707, 0.9056], ["O", 0.8478, 0.247, 0.7241], ["O", 0.9994, 0.0093, 0.9626], ["Hf", 0.124, 0.7338, 0.8711], ["O", 0.6903, 0.3388, 0.961], ["O", 0.172, 0.1836, 0.8318], ["Sn", 0.6962, 0.2923, 0.7051], ["O", 0.7425, 0.8698, 0.7746], ["O", 0.6637, 0.8306, 0.6625], ["O", 0.0094, 0.2371, 0.9063]]}, "structure_after_r2scan": {"lattice_angstrom": [[9.228, 5.328, 0.0], [-9.228, 5.328, 0.0], [0.0, 0.0, 43.805]], "sites_fractional": [["Si", 0.9969, 0.498, 0.6257], ["Si", 0.1618, 0.8301, 0.627], ["Si", 0.9942, 0.9947, 0.6247], ["Si", 0.1668, 0.3338, 0.6239], ["Si", 0.3297, 0.664, 0.6255], ["Si", 0.3292, 0.1624, 0.6261], ["Si", 0.4959, 0.4981, 0.6267], ["Si", 0.6621, 0.8285, 0.6246], ["Si", 0.498, 0.9935, 0.6252], ["Si", 0.664, 0.3294, 0.6269], ["Si", 0.8295, 0.6642, 0.6263], ["Si", 0.8323, 0.1667, 0.6255], ["C", 0.1634, 0.6656, 0.612], ["C", 0.3303, 0.9958, 0.6122], ["C", 0.1625, 0.1635, 0.6114], ["C", 0.332, 0.4993, 0.6106], ["C", 0.4971, 0.8283, 0.6106], ["C", 0.4973, 0.3309, 0.6127], ["C", 0.6639, 0.6633, 0.6114], ["C", 0.8296, 0.9979, 0.6116], ["C", 0.6646, 0.1639, 0.6117], ["C", 0.8301, 0.4976, 0.6121], ["C", 0.9974, 0.8303, 0.6113], ["C", 0.9984, 0.3324, 0.6111], ["Si", 0.166, 0.6669, 0.5685], ["Si", 0.3325, 0.9989, 0.5686], ["Si", 0.1659, 0.1659, 0.5682], ["Si", 0.3335, 0.5002, 0.568], ["Si", 0.4994, 0.832, 0.5679], ["Si", 0.4996, 0.333, 0.5689], ["Si", 0.666, 0.6657, 0.5683], ["Si", 0.8326, 0.9997, 0.5681], ["Si", 0.6663, 0.1663, 0.5685], ["Si", 0.8326, 0.4997, 0.5686], ["Si", 0.9998, 0.8325, 0.5682], ["Si", 0.9995, 0.3333, 0.568], ["C", 0.1667, 0.5, 0.5539], ["C", 0.3333, 0.8333, 0.5539], ["C", 0.1667, 1.0, 0.5539], ["C", 0.3333, 0.3333, 0.5539], ["C", 0.5, 0.6667, 0.5539], ["C", 0.5, 0.1667, 0.5539], ["C", 0.6667, 0.5, 0.5539], ["C", 0.8333, 0.8333, 0.5539], ["C", 0.6667, 1.0, 0.5539], ["C", 0.8333, 0.3333, 0.5539], ["C", 0.0, 0.6667, 0.5539], ["C", 0.0, 0.1667, 0.5539], ["Si", 0.1667, 0.5, 0.5106], ["Si", 0.3333, 0.8333, 0.5106], ["Si", 0.1667, 1.0, 0.5106], ["Si", 0.3333, 0.3333, 0.5106], ["Si", 0.5, 0.6667, 0.5106], ["Si", 0.5, 0.1667, 0.5106], ["Si", 0.6667, 0.5, 0.5106], ["Si", 0.8333, 0.8333, 0.5106], ["Si", 0.6667, 1.0, 0.5106], ["Si", 0.8333, 0.3333, 0.5106], ["Si", 0.0, 0.6667, 0.5106], ["Si", 0.0, 0.1667, 0.5106], ["C", 0.1667, 0.6667, 0.4962], ["C", 0.3333, 0.0, 0.4962], ["C", 0.1667, 0.1667, 0.4962], ["C", 0.3333, 0.5, 0.4962], ["C", 0.5, 0.8333, 0.4962], ["C", 0.5, 0.3333, 0.4962], ["C", 0.6667, 0.6667, 0.4962], ["C", 0.8333, 0.0, 0.4962], ["C", 0.6667, 0.1667, 0.4962], ["C", 0.8333, 0.5, 0.4962], ["C", 0.0, 0.8333, 0.4962], ["C", 0.0, 0.3333, 0.4962], ["Si", 0.1667, 0.6667, 0.4531], ["Si", 0.3333, 0.0, 0.4531], ["Si", 0.1667, 0.1667, 0.4531], ["Si", 0.3333, 0.5, 0.4531], ["Si", 0.5, 0.8333, 0.4531], ["Si", 0.5, 0.3333, 0.4531], ["Si", 0.6667, 0.6667, 0.4531], ["Si", 0.8333, 0.0, 0.4531], ["Si", 0.6667, 0.1667, 0.4531], ["Si", 0.8333, 0.5, 0.4531], ["Si", 0.0, 0.8333, 0.4531], ["Si", 0.0, 0.3333, 0.4531], ["C", 1.0, 0.5, 0.4389], ["C", 0.1667, 0.8333, 0.4389], ["C", 0.0, 0.0, 0.4389], ["C", 0.1667, 0.3333, 0.4389], ["C", 0.3333, 0.6667, 0.4389], ["C", 0.3333, 0.1667, 0.4389], ["C", 0.5, 0.5, 0.4389], ["C", 0.6667, 0.8333, 0.4389], ["C", 0.5, 1.0, 0.4389], ["C", 0.6667, 0.3333, 0.4389], ["C", 0.8333, 0.6667, 0.4389], ["C", 0.8333, 0.1667, 0.4389], ["Si", 1.0, 0.5, 0.3957], ["Si", 0.1667, 0.8333, 0.3957], ["Si", 0.0, 0.0, 0.3957], ["Si", 0.1667, 0.3333, 0.3957], ["Si", 0.3333, 0.6667, 0.3957], ["Si", 0.3333, 0.1667, 0.3957], ["Si", 0.5, 0.5, 0.3957], ["Si", 0.6667, 0.8333, 0.3957], ["Si", 0.5, 1.0, 0.3957], ["Si", 0.6667, 0.3333, 0.3957], ["Si", 0.8333, 0.6667, 0.3957], ["Si", 0.8333, 0.1667, 0.3957], ["C", 0.1667, 0.6667, 0.3813], ["C", 0.3333, 0.0, 0.3813], ["C", 0.1667, 0.1667, 0.3813], ["C", 0.3333, 0.5, 0.3813], ["C", 0.5, 0.8333, 0.3813], ["C", 0.5, 0.3333, 0.3813], ["C", 0.6667, 0.6667, 0.3813], ["C", 0.8333, 0.0, 0.3813], ["C", 0.6667, 0.1667, 0.3813], ["C", 0.8333, 0.5, 0.3813], ["C", 0.0, 0.8333, 0.3813], ["C", 0.0, 0.3333, 0.3813], ["H", 0.1667, 0.6667, 0.3569], ["H", 0.3333, 0.0, 0.3569], ["H", 0.1667, 0.1667, 0.3569], ["H", 0.3333, 0.5, 0.3569], ["H", 0.5, 0.8333, 0.3569], ["H", 0.5, 0.3333, 0.3569], ["H", 0.6667, 0.6667, 0.3569], ["H", 0.8333, 0.0, 0.3569], ["H", 0.6667, 0.1667, 0.3569], ["H", 0.8333, 0.5, 0.3569], ["H", 0.0, 0.8333, 0.3569], ["H", 0.0, 0.3333, 0.3569], ["Si", 0.0034, 0.5022, 0.9999], ["Si", 0.1676, 0.8385, 0.9988], ["Si", 0.0046, 0.0035, 0.0007], ["Si", 0.1688, 0.3353, 0.9999], ["Si", 0.3336, 0.6663, 0.9984], ["Si", 0.3403, 0.1714, 0.0012], ["Si", 0.5016, 0.5011, 0.0001], ["Si", 0.6701, 0.8376, 0.0007], ["Si", 0.5009, 0.0018, 0.0005], ["Si", 0.6717, 0.3349, 0.9987], ["Si", 0.8344, 0.6658, 0.0002], ["Si", 0.8328, 0.1671, 0.0002], ["C", 0.1689, 0.6703, 0.0132], ["C", 0.3344, 0.0012, 0.0145], ["C", 0.1703, 0.1694, 0.0143], ["C", 0.3352, 0.5014, 0.0141], ["C", 0.5006, 0.8334, 0.0135], ["C", 0.5071, 0.3383, 0.0145], ["C", 0.6684, 0.6687, 0.0139], ["C", 0.8369, 0.0034, 0.0144], ["C", 0.6687, 0.1688, 0.0144], ["C", 0.8364, 0.5011, 0.0139], ["C", 0.9996, 0.8342, 0.014], ["C", 0.0006, 0.3341, 0.0138], ["Si", 0.1672, 0.6676, 0.0568], ["Si", 0.3332, 0.9997, 0.0573], ["Si", 0.1673, 0.1672, 0.0574], ["Si", 0.3336, 0.5002, 0.0572], ["Si", 0.4995, 0.8327, 0.0571], ["Si", 0.5018, 0.3344, 0.0574], ["Si", 0.6668, 0.6668, 0.0574], ["Si", 0.834, 0.0007, 0.0576], ["Si", 0.6671, 0.1675, 0.0574], ["Si", 0.8337, 0.4999, 0.0573], ["Si", 0.9998, 0.8333, 0.0573], ["Si", 0.9998, 0.3333, 0.0572], ["C", 0.1667, 0.5, 0.0717], ["C", 0.3333, 0.8333, 0.0717], ["C", 0.1667, 1.0, 0.0717], ["C", 0.3333, 0.3333, 0.0717], ["C", 0.5, 0.6667, 0.0717], ["C", 0.5, 0.1667, 0.0717], ["C", 0.6667, 0.5, 0.0717], ["C", 0.8333, 0.8333, 0.0717], ["C", 0.6667, 1.0, 0.0717], ["C", 0.8333, 0.3333, 0.0717], ["C", 0.0, 0.6667, 0.0717], ["C", 0.0, 0.1667, 0.0717], ["Si", 0.1667, 0.5, 0.115], ["Si", 0.3333, 0.8333, 0.115], ["Si", 0.1667, 1.0, 0.115], ["Si", 0.3333, 0.3333, 0.115], ["Si", 0.5, 0.6667, 0.115], ["Si", 0.5, 0.1667, 0.115], ["Si", 0.6667, 0.5, 0.115], ["Si", 0.8333, 0.8333, 0.115], ["Si", 0.6667, 1.0, 0.115], ["Si", 0.8333, 0.3333, 0.115], ["Si", 0.0, 0.6667, 0.115], ["Si", 0.0, 0.1667, 0.115], ["C", 0.1667, 0.6667, 0.1294], ["C", 0.3333, 0.0, 0.1294], ["C", 0.1667, 0.1667, 0.1294], ["C", 0.3333, 0.5, 0.1294], ["C", 0.5, 0.8333, 0.1294], ["C", 0.5, 0.3333, 0.1294], ["C", 0.6667, 0.6667, 0.1294], ["C", 0.8333, 0.0, 0.1294], ["C", 0.6667, 0.1667, 0.1294], ["C", 0.8333, 0.5, 0.1294], ["C", 0.0, 0.8333, 0.1294], ["C", 0.0, 0.3333, 0.1294], ["Si", 0.1667, 0.6667, 0.1724], ["Si", 0.3333, 0.0, 0.1724], ["Si", 0.1667, 0.1667, 0.1724], ["Si", 0.3333, 0.5, 0.1724], ["Si", 0.5, 0.8333, 0.1724], ["Si", 0.5, 0.3333, 0.1724], ["Si", 0.6667, 0.6667, 0.1724], ["Si", 0.8333, 0.0, 0.1724], ["Si", 0.6667, 0.1667, 0.1724], ["Si", 0.8333, 0.5, 0.1724], ["Si", 0.0, 0.8333, 0.1724], ["Si", 0.0, 0.3333, 0.1724], ["C", 1.0, 0.5, 0.1867], ["C", 0.1667, 0.8333, 0.1867], ["C", 0.0, 0.0, 0.1867], ["C", 0.1667, 0.3333, 0.1867], ["C", 0.3333, 0.6667, 0.1867], ["C", 0.3333, 0.1667, 0.1867], ["C", 0.5, 0.5, 0.1867], ["C", 0.6667, 0.8333, 0.1867], ["C", 0.5, 1.0, 0.1867], ["C", 0.6667, 0.3333, 0.1867], ["C", 0.8333, 0.6667, 0.1867], ["C", 0.8333, 0.1667, 0.1867], ["Si", 1.0, 0.5, 0.2299], ["Si", 0.1667, 0.8333, 0.2299], ["Si", 0.0, 0.0, 0.2299], ["Si", 0.1667, 0.3333, 0.2299], ["Si", 0.3333, 0.6667, 0.2299], ["Si", 0.3333, 0.1667, 0.2299], ["Si", 0.5, 0.5, 0.2299], ["Si", 0.6667, 0.8333, 0.2299], ["Si", 0.5, 1.0, 0.2299], ["Si", 0.6667, 0.3333, 0.2299], ["Si", 0.8333, 0.6667, 0.2299], ["Si", 0.8333, 0.1667, 0.2299], ["C", 0.1667, 0.6667, 0.2443], ["C", 0.3333, 0.0, 0.2443], ["C", 0.1667, 0.1667, 0.2443], ["C", 0.3333, 0.5, 0.2443], ["C", 0.5, 0.8333, 0.2443], ["C", 0.5, 0.3333, 0.2443], ["C", 0.6667, 0.6667, 0.2443], ["C", 0.8333, 0.0, 0.2443], ["C", 0.6667, 0.1667, 0.2443], ["C", 0.8333, 0.5, 0.2443], ["C", 0.0, 0.8333, 0.2443], ["C", 0.0, 0.3333, 0.2443], ["H", 0.1667, 0.6667, 0.2687], ["H", 0.3333, 0.0, 0.2687], ["H", 0.1667, 0.1667, 0.2687], ["H", 0.3333, 0.5, 0.2687], ["H", 0.5, 0.8333, 0.2687], ["H", 0.5, 0.3333, 0.2687], ["H", 0.6667, 0.6667, 0.2687], ["H", 0.8333, 0.0, 0.2687], ["H", 0.6667, 0.1667, 0.2687], ["H", 0.8333, 0.5, 0.2687], ["H", 0.0, 0.8333, 0.2687], ["H", 0.0, 0.3333, 0.2687], ["O", 0.6628, 0.3264, 0.6639], ["O", 0.8193, 0.1542, 0.9616], ["Hf", 0.964, 0.8611, 0.768], ["O", 0.5678, 0.9167, 0.7509], ["Sn", 0.0848, 0.633, 0.6983], ["O", 0.3227, 0.4363, 0.9075], ["Sn", 0.5486, 0.7113, 0.7597], ["O", 0.1663, 0.3365, 0.9626], ["O", 0.1442, 0.4802, 0.7098], ["Hf", 0.6347, 0.1336, 0.9312], ["Hf", 0.0908, 0.9151, 0.9254], ["Sn", 0.5699, 0.9084, 0.6952], ["O", 0.8091, 0.325, 0.8412], ["O", 0.595, 0.3327, 0.7336], ["O", 0.0975, 0.3442, 0.8543], ["O", 0.8843, 0.6517, 0.7824], ["O", 0.2264, 0.1441, 0.9168], ["Hf", 0.4904, 0.3912, 0.8121], ["O", 0.3968, 0.6933, 0.7888], ["O", 0.5147, 0.2051, 0.9113], ["O", 0.4073, 0.501, 0.8354], ["O", 0.6721, 0.7781, 0.8541], ["O", 0.9942, 0.8692, 0.7187], ["O", 0.9828, 0.7012, 0.9087], ["Sn", 0.8912, 0.2451, 0.8741], ["O", 0.2555, 0.921, 0.8434], ["O", 0.687, 0.3798, 0.7945], ["O", 0.2966, 0.0957, 0.7251], ["O", 0.9831, 0.9798, 0.6628], ["O", 0.6632, 0.5113, 0.8429], ["O", 0.4686, 0.1972, 0.832], ["O", 0.1467, 0.8255, 0.6659], ["O", 0.4518, 0.0481, 0.7866], ["O", 0.4968, 0.9763, 0.6617], ["Hf", 0.4232, 0.3165, 0.9292], ["O", 0.3671, 0.4335, 0.7291], ["O", 0.0111, 0.9325, 0.8117], ["Hf", 0.8586, 0.5324, 0.8245], ["O", 0.0792, 0.5906, 0.8316], ["O", 0.8395, 0.1756, 0.6634], ["O", 0.3627, 0.19, 0.965], ["O", 0.1005, 0.1691, 0.709], ["O", 0.0965, 0.5485, 0.9033], ["O", 0.246, 0.7923, 0.7215], ["Sn", 0.2405, 0.2396, 0.7445], ["O", 0.3242, 0.6631, 0.663], ["Sn", 0.2007, 0.4943, 0.9333], ["Sn", 0.0078, 0.2792, 0.6918], ["O", 0.9957, 0.4913, 0.6634], ["O", 0.3281, 0.6563, 0.9611], ["Sn", 0.2623, 0.5693, 0.8216], ["O", 0.1794, 0.9229, 0.771], ["O", 0.4104, 0.3131, 0.8766], ["O", 0.4793, 0.7081, 0.7143], ["O", 0.6474, 0.5152, 0.9111], ["O", 0.8237, 0.6492, 0.962], ["O", 0.5095, 0.5053, 0.9619], ["Hf", 0.5348, 0.5446, 0.8738], ["O", 0.8293, 0.6689, 0.6637], ["O", 0.8048, 0.165, 0.7904], ["Sn", 0.8096, 0.8029, 0.6918], ["O", 0.3394, 0.7136, 0.8594], ["O", 0.511, 0.0116, 0.9639], ["Sn", 0.791, 0.0521, 0.7532], ["O", 0.1531, 0.401, 0.7927], ["Sn", 0.3463, 0.5217, 0.6907], ["Hf", 0.8735, 0.511, 0.9301], ["Sn", 0.1574, 0.012, 0.6895], ["Hf", 0.4157, 0.0691, 0.8745], ["Sn", 0.6753, 0.6873, 0.9371], ["O", 0.941, 0.7108, 0.8517], ["O", 0.3134, 0.1512, 0.663], ["Sn", 0.1872, 0.2324, 0.8785], ["O", 0.1751, 0.3473, 0.6617], ["O", 0.8861, 0.0818, 0.8433], ["Hf", 0.3774, 0.9712, 0.7447], ["O", 0.5734, 0.5451, 0.7784], ["O", 0.6875, 0.8477, 0.963], ["O", 0.0049, 0.501, 0.9618], ["O", 0.3438, 0.2415, 0.7818], ["O", 0.811, 0.3261, 0.9066], ["O", 0.4878, 0.5046, 0.6637], ["O", 0.8567, 0.8581, 0.9166], ["Sn", 0.0358, 0.2108, 0.8116], ["O", 0.49, 0.964, 0.9021], ["O", 0.1559, 0.8522, 0.9621], ["Sn", 0.5547, 0.8588, 0.8744], ["Sn", 0.7242, 0.5186, 0.7519], ["O", 0.5736, 0.0351, 0.8489], ["Hf", 0.2591, 0.0432, 0.8095], ["Sn", 0.6371, 0.1716, 0.8118], ["O", 0.7763, 0.9629, 0.7107], ["Sn", 0.888, 0.0501, 0.9333], ["O", 0.0279, 0.1157, 0.7679], ["O", 0.8801, 0.5182, 0.7189], ["O", 0.7111, 0.6768, 0.7289], ["O", 0.2374, 0.9071, 0.898], ["O", 0.7483, 0.0521, 0.9013], ["O", 0.5532, 0.0787, 0.7141], ["Hf", 0.8966, 0.8819, 0.8507], ["O", 0.0483, 0.0038, 0.8786], ["O", 0.544, 0.7031, 0.9048], ["O", 0.8528, 0.2373, 0.7243], ["O", 0.0106, 0.0098, 0.9626], ["Hf", 0.1346, 0.7225, 0.8722], ["O", 0.6899, 0.3361, 0.9606], ["O", 0.2036, 0.1889, 0.8315], ["Sn", 0.7076, 0.2913, 0.7046], ["O", 0.7702, 0.8668, 0.773], ["O", 0.6611, 0.8244, 0.6629], ["O", 0.0232, 0.2298, 0.908]]}, "definitions": "The barrier for holes is the channel's valence edge less the insulator's, and that for electrons is the insulator's conduction edge less the channel's. By our own rule, the glass's valence edge passes over one filled level for every 20 anions, which in oxides usually puts it 0.2 to 0.7 eV under the highest, and with nitrogen can put it further. Its conduction edge passes over up to as many empty levels that are spread over fewer than ten atoms.", "run_times": ["r²SCAN and HSE06 on the channel's crystal (8 atoms): 8 s on 16 vCPUs (Intel Xeon).", "melt, quench and vibrations of the glass with PET-MAD, 6 runs (105 atoms): 1,326 to 1,436 s each on 4 vCPUs (Intel Xeon).", "r²SCAN relaxation of the glass in the DFT code, 6 runs (105 atoms): 171 to 917 s each on 16 vCPUs (AMD EPYC, Intel Xeon).", "levels of the glass in the DFT code, once with HSE06 and twice with dielectric-dependent PBE0, 6 runs (105 atoms): 366 to 795 s each on 16 vCPUs (AMD EPYC, Intel Xeon).", "melt and quench of the insulator on the channel with PET-MAD, 10 runs (279 atoms): 666 to 2,263 s each on 16 vCPUs (AMD EPYC, Intel Xeon).", "r²SCAN relaxation of the stack in the DFT code, 10 runs (375 atoms): 201 to 665 s each on 16 vCPUs (AMD EPYC, Intel Xeon)."]}